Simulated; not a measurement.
{"formula": "Y6Fe2In", "space_group": "Immm", "property": "electric field gradients and quadrupole couplings", "method": {"name": "r²SCAN", "program": "dft", "known_error": "In our tests on 74 crystals, none a known magnet or with a U, 83 quadrupole couplings lay typically 10% from the measured ones, but small ones can be far off, and in four salts with nearly degenerate d orbitals Fe's Mössbauer splittings were mostly 1.6 to 3 times too large."}, "notes": ["The gradients are for atoms at rest. Vzz is the tensor's principal value of largest size. A coupling is the size of eQVzz/h, for the isotope's tabulated quadrupole moment Q (Stone, IAEA, INDC(NDS)-0833, 2021). A site's number counts its element's sites in the structure's order.", "Spin–orbit coupling is left out, which can move the gradients at and beside In. In our tests it moved some heavy elements' by next to nothing, and Bi's in Bi₂Se₃ by over half.", "The gradients are those of the magnetic state, whose order, uneven filling of the orbitals or slight distortion can give a site a gradient or an asymmetry that the structure's symmetry forbids. Where it makes a site's atoms differ, the largest is given. An NQR line leaves out the hyperfine field of that order, which would split it.", "The remaining notes are on the crystal's structure and ground state.", "r²SCAN puts the magnetic metals Cr, Fe and Co too low in energy beside many of their compounds, so one that has been made can seem unstable, most of all where that element is among its competing phases.", "r²SCAN can give a metal moments that are too large, or that the real one lacks, and can choose the wrong order."], "caution": "Some of these results are doubtful; see the notes after them.", "structure": {"cell": {"a": 9.676, "b": 9.719, "c": 10.139}, "sites": [["Y", "8l", 0, 0.2895, 0.2335], ["Y", "8m", 0.2039, 0, 0.1857], ["Y", "8n", 0.285, 0.3135, 0], ["Fe", "4g", 0, 0.1187, 0], ["Fe", "4i", 0, 0, 0.3911], ["In", "2b", 0, 0.5, 0.5], ["In", "2d", 0.5, 0, 0.5]], "relaxed_in": "r²SCAN", "starting_structure": "a calculated one from the Alexandria database"}, "values": {"sites": {"Y1": {"Vzz_1e21_V_per_m2": -4.21, "asymmetry": 0.94}, "Y2": {"Vzz_1e21_V_per_m2": -2.43, "asymmetry": 0.7}, "Y3": {"Vzz_1e21_V_per_m2": -7.58, "asymmetry": 0.22}, "Fe1": {"Vzz_1e21_V_per_m2": 4.58, "asymmetry": 0.28}, "Fe2": {"Vzz_1e21_V_per_m2": -2.9, "asymmetry": 0.45}, "In1": {"Vzz_1e21_V_per_m2": -2.55, "asymmetry": 0.7, "Vzz_axis": "along c", "isotope": "115In", "quadrupole_coupling_size_MHz": 47.5, "highest_NQR_line_MHz": 7.59}, "In2": {"Vzz_1e21_V_per_m2": -2.35, "asymmetry": 0.19, "Vzz_axis": "along a", "isotope": "115In", "quadrupole_coupling_size_MHz": 44.0, "highest_NQR_line_MHz": 7.3}}}, "ground_state": {"method": "r²SCAN", "program": "dft", "energy_above_hull_meV_per_atom": 42, "magnetic_order": "ferromagnetic", "kind_of_order_is_decided_in_this_method": false}, "notes_on_the_results": {"notes": ["By Löwdin's projections, In1's p orbital along the axis of Vzz holds 0.98 electrons, and the two across it 0.97 each on average; In2's p orbital along the axis of Vzz holds 0.95 electrons, and the two across it 0.92 each on average. These counts move charge from anions to cations, so they compare only between sites with like neighbours, and to about 0.03 electron. In our tests an imbalance of under 0.2 electron followed the gradient poorly.", "At Y1, Y2, Y3, Fe1 and Fe2, a coarser mesh of k-points may change the gradient by up to a quarter, or by 0.04 × 10²¹ V/m² where it is small.", "Where the asymmetry is near 1, Vzz's sign and axis say little.", "The remaining notes are on the crystal's structure and ground state.", "The magnetic order is undecided, since the lowest states are too close to rank with confidence."]}, "run_times": {"this_property": ["r²SCAN single point with electric field gradients, 2 runs (18 atoms, spin-polarised): 69 s (192 k-points) and 2.4 min (500 k-points) on 16 vCPUs (AMD EPYC).", "r²SCAN single point (18 atoms, 192 k-points, spin-polarised): 87 s on 16 vCPUs (AMD EPYC).", "Together these used 79 vCPU-minutes."]}}